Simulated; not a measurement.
{"formula": "PaSe4Br6", "space_group": "P-1", "property": "relaxed structure and formation energy", "method": {"name": "r²SCAN+rVV10", "program": "dft", "known_error": "On compounds of Pa to Cm in our tests, with or without rVV10, it missed over 50 measured formation enthalpies by 0.07 to 0.08 eV per atom and 147 volumes by 2.2% on average. Its competing phases and elements may have used any of our builds. Put on one zero, their energies agreed within 0.13 meV per atom in nine of ten, but about one magnetic run in fifty ended in another state."}, "notes": ["The values with spin–orbit coupling rest on a further run, with no atom moved and the spins started along c. All the others leave it out. With Pa to Cm we haven't tested the coupling's effect on the formation energy against measurement, and it can differ much between functionals and between programs.", "In our tests the cohesive energies of Th to Cm missed by up to 1 eV per atom.", "The cohesive energy is relative to free atoms, and not to free molecules.", "A label such as Se1 counts that element's sites, in the structure's order.", "Our list of phases has no other structure of this formula, so none was compared.", "Few compounds of Pa have been made, so a missing competing phase is likelier than usual.", "Protactinium has no stable isotope, so this crystal is radioactive.", "Its gap is called direct or indirect in the zone of the magnetic cell, which is twice as large as the crystal's primitive cell and folds its bands.", "With spin–orbit coupling a gap in r²SCAN+rVV10 is usually too narrow, so it needn't be nearer the real one than the gap without.", "r²SCAN+rVV10 can choose the wrong magnetic order, or give one to a crystal that really has none."], "caution": "Some of these results are doubtful; see the notes after them.", "structure": {"cell": {"a": 6.589, "b": 6.775, "c": 8.453, "alpha": 93.03, "beta": 98.37, "gamma": 97.91}, "sites": [["Pa", "1a", 0, 0, 0], ["Se", "2i", 0.3076, 0.5291, 0.3567], ["Se", "2i", 0.3741, 0.2776, 0.5301], ["Br", "2i", 0.0823, 0.8284, 0.718], ["Br", "2i", 0.1966, 0.3484, 0.9287], ["Br", "2i", 0.3602, 0.9178, 0.1639]], "relaxed_in": "r²SCAN+rVV10", "before_relaxation": {"source": "a guess, made by putting other elements into another crystal's structure, and relaxing or resizing it with learned potentials", "space_group": "P-1", "cell": {"a": 7.554, "b": 7.595, "c": 8.186, "alpha": 91, "beta": 105.06, "gamma": 96.17}, "sites": [["Pa", "1a", 0, 0, 0], ["Se", "2i", 0.3093, 0.5267, 0.3501], ["Se", "2i", 0.4104, 0.2983, 0.5254], ["Br", "2i", 0.0083, 0.8098, 0.7146], ["Br", "2i", 0.1646, 0.2859, 0.8889], ["Br", "2i", 0.3397, 0.9052, 0.1578]]}}, "values": {"formation_energy_eV_per_atom": -0.859, "energy_above_hull_meV_per_atom": 10, "cohesive_energy_eV_per_atom": 3.27, "band_gap_eV": 0.49, "gap_is_direct": false, "least_direct_gap_eV": 0.55, "density_g_per_cm3": 4.62, "volume_Å3_per_atom": 33.52, "magnetic_order": "antiferromagnetic", "kind_of_order_is_decided_in_this_method": true, "net_moment_μB_per_formula_unit": 0.0, "formation_energy_with_spin_orbit_eV_per_atom": -0.866, "band_gap_with_spin_orbit_eV": 0.38, "dimensions_of_bonding": 0, "is_polar": false, "nearest_neighbours_Å": {"Se–Se": 2.35, "Pa–Br": 2.67}, "neighbours": {"Pa": "6 Br (2 at 2.67, 2 at 2.71 and 2 at 2.75 Å) [PaBr₆ octahedron]", "Se1": "2 Se at 2.35 and 2.36 Å (90° apart)", "Se2": "2 Se at 2.35 and 2.36 Å (90° apart)", "Br1": "1 Pa at 2.75 Å", "Br2": "1 Pa at 2.67 Å", "Br3": "1 Pa at 2.71 Å"}, "lowest_mixture_of_other_formulas": [{"formula": "PaBr5", "space_group": "P2_1/c", "share_of_atoms": 0.545, "formation_energy_eV_per_atom": -1.562, "structure_is_from": "the Materials Project"}, {"formula": "Se", "share_of_atoms": 0.341}, {"formula": "SeBr4", "space_group": "C2/c", "share_of_atoms": 0.114, "formation_energy_eV_per_atom": -0.154, "structure_is_by_analogy": true}], "energy_above_that_mixture_meV_per_atom": 10}, "notes_on_the_results": {"notes": ["DFT reaches this structure both by itself and after a learned potential has taken the relaxation's first steps. No distortion of lower symmetry was looked for, except any that an order of spins or orbitals brings, so the crystal may be unstable against one.", "The hull is built from a list of measured and predicted phases of these elements, in the same method. Most of those were relaxed by a learned potential and then loosely by DFT, which in a few left the potential's cell as it was. Unlike the crystal, the competing phases and elements weren't searched for opposed orders of spins that no one atom holds, which could lower some of them.", "The crystal's relaxation moved far from the starting structure.", "The strongest bonds, judged by their lengths, form separate PaBr₆ and Se₄ groups, and the shortest contact between those is Se–Br at 3.17 Å.", "The formation energy is relative to tetragonal Pa, trigonal Se and solid Br₂.", "Each spin is spread over several atoms or lies between them. The spin density's absolute value adds up to 1.07 μB per formula unit, and the moments within atomic spheres, without their signs, to 0.54. The state that counts as parallel spins has a net moment of 1.00 μB per formula unit.", "Spin–orbit coupling changes the gap by at most a third, and on average narrows the direct gaps by under a third of the least one, so the bands are taken not to be inverted by it.", "In r²SCAN+rVV10, a gap as narrow as this crystal's is often half the real one, or less."]}, "run_times": {"relaxation_and_ground_state": ["The learned potential PET-MAD, first guess at the structure, which DFT may not use (11 atoms): 15 s on 4 vCPUs (AMD EPYC).", "r²SCAN+rVV10 single point, 15 runs (spin-polarised): from 6 s (11 atoms, 36 k-points, light settings) to 46 s (11 atoms, 144 k-points) on 16 vCPUs (Intel Xeon), summing to 5.3 min.", "r²SCAN+rVV10 single point (11 atoms, 36 k-points, light settings): 18 s on 4 vCPUs (Intel Xeon).", "r²SCAN+rVV10 relaxation, 9 runs (11 atoms): from 14 s (60 k-points, spin-polarised, 2 steps) to 92 s (252 k-points, 6 steps) on 16 vCPUs (Intel Xeon), summing to 6.2 min.", "r²SCAN+rVV10 single point, 19 runs (spin-polarised): from 20 s (11 atoms, 18 k-points, light settings) to 15 min (22 atoms, 60 k-points) on 4 vCPUs (Intel Xeon), summing to 54 min.", "r²SCAN+rVV10 single point, 2 runs (22 atoms, 63 k-points, spin-polarised): 1.8 to 3.9 min each on 16 vCPUs (Intel Xeon).", "r²SCAN+rVV10 relaxation (22 atoms, 63 k-points, spin-polarised, 3 steps): 2.6 min on 16 vCPUs (Intel Xeon).", "r²SCAN+rVV10 single point with band energies, 3 runs (22 atoms, spin-polarised): from 91 s (63 k-points, bands at 38 k-points) to 3.2 min (63 k-points, bands at 113 k-points) on 16 vCPUs (Intel Xeon), summing to 6.4 min.", "r²SCAN+rVV10+SOC single point with band energies, 2 runs (22 atoms, 20 k-points): 5.3 min (bands at 13 k-points) and 1.9 h (with a search for the band edges over many further k-points) on 16 vCPUs (Intel Xeon).", "Together these used 42 vCPU-hours."]}}